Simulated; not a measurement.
{"formula": "K4RhIr3S8", "space_group": "R-3m", "property": "band gap", "method": {"name": "HSE06, without phonons or spin–orbit coupling, but for the values that name the coupling", "program": "dft", "known_error": "In our tests on 13 compounds of Ru, Rh or Os without moments, to which it gave under 2.3 eV, HSE06's gap was always wider than the measured one, by 0.35 eV on average."}, "notes": ["Whether the gap is direct is left open, since the calculated cell is nearly 4 copies of a smaller one, whose bands it folds together.", "The change that spin–orbit coupling makes to the gap is from HSE06 made self-consistent with it."], "values": {"band_gap_eV": 1.98, "gap_type": null, "least_direct_gap_eV": null, "band_gap_with_spin_orbit_eV": 1.94}, "structure": {"cell": {"a": 7.403, "c": 20.194}, "sites": [["K", "3a", 0, 0, 0], ["K", "9e", 0.5, 0, 0], ["Rh", "3b", 0, 0, 0.5], ["Ir", "9d", 0.5, 0, 0.5], ["S", "6c", 0, 0, 0.2222], ["S", "18h", 0.1663, 0.8337, 0.1108]], "relaxed_in": "r²SCAN", "starting_structure": "a calculated one from the Alexandria database"}, "ground_state": {"method": "r²SCAN", "program": "dft", "energy_above_hull_meV_per_atom": 0, "band_gap_eV": 1.17, "band_gap_with_spin_orbit_eV": 1.14, "magnetic_order": "none"}, "run_times": {"this_property": ["HSE06 single point with band energies, 2 runs (16 atoms, bands at 1 k-point): 19 s (16 k-points) and 64 s (4×4×4 k-mesh) on 16 vCPUs (Intel Xeon).", "HSE06+SOC single point with band energies (16 atoms, 16 k-points, bands at 1 k-point): 62 s on 32 vCPUs (Intel Xeon).", "Together these used 55 vCPU-minutes."]}}